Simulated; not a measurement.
{"formula": "Ti3NiBi", "space_group": "P2_1/m", "property": "magnetic moments under pressure", "method": {"name": "r²SCAN, from cells of slightly less and more volume with the shape and atoms relaxed, at 0 K", "program": "dft", "known_error": "In our tests of r²SCAN on three strongly magnetic metals, the net moment's fall with pressure was within 12% of the measured one in two of them, but three times too small in YFe₂, and in 29 crystals whose d ln m/d ln V was 1 or more, another meta-GGA found no magnetic order in half, and typically differed by a factor of two in the rest."}, "notes": ["The values leave out spin–orbit coupling.", "The remaining notes are on the crystal's structure and ground state.", "r²SCAN can give a metal moments that are too large, or that the real one lacks, and can choose the wrong order."], "values": {"log_moment_slope_with_log_volume": 3.56, "hydrostatic_bulk_modulus_GPa": 103}, "structure": {"cell": {"a": 7.012, "b": 3.775, "c": 7.309, "beta": 111.66}, "sites": [["Ti", "2e", 0.0027, 0.25, 0.3202], ["Ti", "2e", 0.2948, 0.25, 0.1114], ["Ti", "2e", 0.6639, 0.25, 0.5597], ["Ni", "2e", 0.9207, 0.25, 0.8999], ["Bi", "2e", 0.3393, 0.25, 0.7338]], "relaxed_in": "r²SCAN", "starting_structure": "a calculated one from the Alexandria database"}, "ground_state": {"method": "r²SCAN", "program": "dft", "energy_above_hull_meV_per_atom": 69, "magnetic_order": "antiferromagnetic"}, "notes_on_the_results": {"notes": ["With 2% less and more volume (steps of 0.02 in ln V), and the shape and atoms relaxed, in the same magnetic order, the pressure changes by +2.18 and −1.96 GPa, which is a bulk modulus of 103 GPa. Each 1% of volume changes a by 0.38%, b by 0.35% and c by 0.31%, and the angles too.", "The integral of the spin density's size, which is 0.33 μB per atom, changes by −6.92% when squeezed and by +7.31% when stretched, so d ln m/d ln V is 3.56."]}, "run_times": {"this_property": ["r²SCAN relaxation in a fixed cell, 7 runs (20 atoms, 252 k-points, spin-polarised): from 1.8 min (3 steps) to 3.8 min (4 steps) on 16 vCPUs (Intel Xeon), summing to 21 min."]}}